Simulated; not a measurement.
{"formula": "Ca3Cu2Zn2As4", "space_group": "P-3m1", "property": "Seebeck coefficient against doping and temperature", "of": {"carriers": "holes"}, "method": {"name": "Boltzmann equation at a constant relaxation time, on r²SCAN's bands with spin–orbit coupling", "program": "The DFT code and BoltzTraP2 26.3.1", "known_error": "In our tests on 18 doped crystals with gaps under 1 eV in r²SCAN, it missed 76 measured coefficients by 24 μV/K in the median, and nine in ten by under 100. Our checks add no k-points between the lines that a note describes, so a value can occasionally be off by several times what they show, above all where many bands cross near an edge, as in a supercell."}, "notes": ["Each mass is that of one parabolic band with as many holes and the same conductivity or Seebeck coefficient. Those are of the holes alone, and count the undoped crystal's own among them.", "While one sign of carrier conducts, the coefficient depends on how the relaxation time changes with energy, and not on its length. The second set of values has scattering in proportion to the density of states, which in doped crystals missed measurements by more, nearly always falling short, and sometimes had the wrong sign.", "The highest power factor is sought among the dopings of 10¹⁷ to 10²¹ per cm³ that give the coefficient the carriers' own sign, and leave the Fermi level within 0.5 eV of the gap.", "Doping only moves the Fermi level in the static crystal's bands, which is crude at 10²¹ per cm³. Phonon drag and polarons are left out, and whether the crystal can be so doped or so heated isn't calculated."], "caution": "Some of these results are doubtful; see the notes after them.", "structure": {"cell": {"a": 4.155, "c": 14.911}, "sites": [["Ca", "1a", 0, 0, 0], ["Ca", "2c", 0, 0, 0.2661], ["Cu", "2d", "1/3", "2/3", 0.1347], ["Zn", "2d", "1/3", "2/3", 0.5616], ["As", "2d", "1/3", "2/3", 0.3876], ["As", "2d", "1/3", "2/3", 0.8669]], "relaxed_in": "r²SCAN", "starting_structure": "a calculated one from the Open Quantum Materials Database"}, "values": {"net_doping_per_cm3": [1e+18, 1e+19, 1e+20, 1e+21], "seebeck_coefficient_microvolt_per_K": {"300 K": [304, 190, 69, null], "600 K": [40, 184, 116, null], "900 K": [31, 75, 140, null]}, "seebeck_coefficient_with_scattering_by_density_of_states_microvolt_per_K": {"300 K": [231, 104, 55, null], "600 K": [81, 146, 89, null], "900 K": [113, 126, 108, null]}, "seebeck_coefficient_by_axis_microvolt_per_K": {"a": {"300 K": [305, 192, 70, null], "600 K": [52, 190, 117, null], "900 K": [47, 88, 142, null]}, "c": {"300 K": [294, 138, 1, null], "600 K": [-253, -31, 30, null], "900 K": [-315, -286, -22, null]}}, "conductivity_over_relaxation_time_1e18_per_ohm_m_s": {"300 K": [0.13, 1.0, 9.2, null], "600 K": [0.89, 1.3, 9.0, null], "900 K": [3.0, 3.3, 8.9, null]}, "conductivity_over_relaxation_time_by_axis_1e18_per_ohm_m_s": {"a": {"300 K": [0.18, 1.5, 14, null], "600 K": [1.3, 1.9, 13, null], "900 K": [4.4, 4.7, 13, null]}, "c": {"300 K": [0.014, 0.11, 0.32, null], "600 K": [0.1, 0.1, 0.28, null], "900 K": [0.38, 0.34, 0.27, null]}}, "undoped_seebeck_coefficient_microvolt_per_K": {"300 K": -60, "600 K": 13, "900 K": 26}, "undoped_seebeck_coefficient_with_scattering_by_density_of_states_microvolt_per_K": {"300 K": 4, "600 K": 67, "900 K": 112}, "undoped_seebeck_coefficient_by_axis_microvolt_per_K": {"a": {"300 K": -64, "600 K": 25, "900 K": 41}, "c": {"300 K": 95, "600 K": -278, "900 K": -318}}, "undoped_conductivity_over_relaxation_time_1e18_per_ohm_m_s": {"300 K": 0.057, "600 K": 0.88, "900 K": 3.0}, "undoped_conductivity_over_relaxation_time_by_axis_1e18_per_ohm_m_s": {"a": {"300 K": 0.084, "600 K": 1.3, "900 K": 4.3}, "c": {"300 K": 0.0043, "600 K": 0.11, "900 K": 0.39}}, "undoped_carriers_of_each_sign_per_cm3": {"300 K": 2.3e+17, "600 K": 5.2e+18, "900 K": 2.2e+19}, "fermi_level_below_the_valence_band_top_eV": {"300 K": [-0.03, 0.04, 0.17, null], "600 K": [-0.05, -0.01, 0.16, null], "900 K": [-0.02, -0.01, 0.14, null]}, "conductivity_mass_in_electron_masses": {"300 K": [0.25, 0.27, 0.31, null], "600 K": [0.29, 0.29, 0.32, null], "900 K": [0.31, 0.32, 0.33, null]}, "seebeck_mass_in_electron_masses": {"300 K": [0.35, 0.41, 0.51, null], "600 K": [0.46, 0.46, 0.47, null], "900 K": [0.46, 0.46, 0.45, null]}, "highest_power_factor_over_relaxation_time_1e10_W_per_m_K2_s": {"300 K": 5.2, "600 K": 12, "900 K": 18}, "doping_at_that_power_factor_per_cm3": {"300 K": 5e+19, "600 K": 7e+19, "900 K": 1e+20}, "seebeck_coefficient_at_that_power_factor_microvolt_per_K": {"300 K": 107, "600 K": 139, "900 K": 125}, "gap_of_these_bands_eV": 0.17}, "ground_state": {"method": "r²SCAN", "program": "dft", "energy_above_hull_meV_per_atom": 0, "magnetic_order": "none"}, "notes_on_the_results": {"notes": ["The undoped crystal's own electrons and holes change the coefficient by 10 μV/K or more up to 10¹⁸ per cm³ at 300 K, up to 10¹⁹ at 600 K and up to 10²⁰ at 900 K, and the second set's often at heavier doping and lower temperature too. Those values hang on the gap, and on giving electrons and holes the same relaxation time. r²SCAN usually makes a gap too narrow. HSE06 gives these bands a gap of 0.61 eV.", "The bands have a gap of 0.17 eV, against a gap of 0.21 eV without spin–orbit coupling.", "The sums count the calculated bands' states within 1.2 eV of the band edges, with BoltzTraP2's limit on the Fermi function's argument (fd._FD_XMAX) set to 60. For the second set, our script finds the mean squared velocity at each energy in bins of 0.005 meV, on up to eight randomly shifted k-meshes.", "BoltzTraP2 interpolated the bands from 1,179 k-points that symmetry leaves distinct, and misses further points near the edges by about 1 meV. The crystal's lattice planes lie up to 14.9 Å apart, so each k-point near a band edge was put on a line of 16 across the zone, at right angles to those planes. As a check, the sums were repeated with lines of half as many, and with a Fourier series that is smoother from one line to the next, and on a coarser mesh of the interpolated bands, each time with other random shifts. That changes the given tables of Seebeck coefficients and conductivities by 4% or less, with a coefficient's size taken as at least 86 μV/K and at most 500.", "The undoped values hang on the gap, and the coefficient above all on the assumption that electrons and holes have the same relaxation time. At 300 K the two sets disagree even in its sign, so the bands alone don't settle it.", "A null Seebeck coefficient at one doping is where the Fermi level would lie over 0.5 eV beyond the gap, which wasn't calculated.", "The values without an axis are for grains of all orientations side by side. It can conduct under 5% as well along c as it does at best, so the coefficient there is of little use, and a few carriers of the other sign can set it.", "The remaining notes are on the crystal's structure and ground state.", "In r²SCAN, a gap as narrow as this crystal's is often half the real one, or less."]}, "run_times": {"this_property": ["r²SCAN+SOC single point with band energies, 4 runs (11 atoms, 98 k-points): from 15 s (bands at 41 k-points) to 26 s (bands at 98 k-points) on 16 vCPUs, summing to 84 s.", "r²SCAN+SOC single point with band energies, 4 runs (11 atoms, 98 k-points): from 51 s to 3.1 min (both of those: bands at 247 k-points) on 16 vCPUs (Intel Xeon), summing to 7.2 min.", "BoltzTraP2, band interpolation and Boltzmann transport, 4 runs (11 atoms, 10 bands): from 26 s (599 irreducible k-points) to 68 s (1,179 irreducible k-points) on 4 vCPUs, summing to 3.0 min.", "Together these used 2.5 vCPU-hours."]}}